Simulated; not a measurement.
{"formula": "CoSO4", "space_group": "I-4", "property": "Bader charges", "method": {"name": "r²SCAN+U (U = 2.3 eV on Co), with Bader's analysis of the density", "program": "our DFT code", "known_error": "In our tests on over 100 crystals, our DFT code's and VASP's mean charges of an element differed by 0.01 e in the median, and by about 0.3 e at most, in perchlorates, where our DFT code's match a calculation with all the electrons."}, "notes": ["A Bader charge is not an oxidation state: in a salt it's usually smaller, and in an alloy it also counts how the atoms share the space.", "Our own script averages the atoms' charges, and gives any maximum of the density on a bond between two like atoms of a non-metal or metalloid to those atoms.", "The remaining notes are on the crystal's structure and ground state.", "In our tests on oxides, the gap in r²SCAN with a U missed measured ones by 0.5 eV on average, and was about as often too wide as too narrow.", "r²SCAN+U can choose the wrong magnetic order, or give one to a crystal that really has none."], "values": {"mean_charges_e": {"Co": 1.48, "S": 4.1, "O": -1.39}, "mean_basin_volumes_Å3": {"Co": 11.9, "S": 3.5, "O": 17.6}}, "structure": {"cell": {"a": 5.022, "c": 7.3}, "sites": [["Co", "2a", 0, 0, 0], ["S", "2c", 0, 0.5, 0.25], ["O", "8g", 0.1958, 0.3549, 0.364]], "relaxed_in": "r²SCAN+U (U = 2.3 eV on Co)", "starting_structure": "a calculated one from the Open Quantum Materials Database"}, "ground_state": {"method": "r²SCAN+U", "program": "our DFT code", "energy_above_hull_meV_per_atom": 49, "magnetic_order": "antiferromagnetic"}, "notes_on_the_results": {"notes": ["The basins leave out 7% of the cell, where the density is under 0.001 electrons per bohr³.", "The remaining notes are on the crystal's structure and ground state.", "The crystal lies 49 meV per atom above another structure of this formula, one from the Materials Project in space group Cmcm."]}, "run_times": {"this_property": ["Our DFT code, r²SCAN+U single point with Bader charges (12 atoms, 216 k-points, spin-polarised): 1.7 min on 4 vCPUs (Intel Xeon)."]}}